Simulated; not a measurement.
{"formula": "Sr2TiO4", "space_group": "I4/mmm", "property": "the optical frequencies, with the atoms that move in each", "method": {"name": "lattice dynamics at Γ, starting from the crystal as relaxed in rev-vdW-DF2", "program": "VASP 6.6.1", "run_in": "rev-vdW-DF2", "as_run": ["VASP calculated the vibrations at Γ from displacements in rev-vdW-DF2, for the relaxed crystal."], "in_general": "The harmonic frequencies at the zone centre of the primitive cell are calculated in the ground state's own method and magnetic order, for a metal or an insulator. They leave out the longitudinal shift, anharmonicity and the rest of the zone, so they can't show that a crystal is stable. Against 15 or more crystals' measurements, r²SCAN's and HSE06's highest frequency was typically 2 or 3% off, more if soft. Our DFT code gives the force constants, or VASP the forces on displaced atoms, from which our own scripts take them. The scripts impose the crystal's symmetry and the acoustic sum rule, and find the modes."}, "notes": ["VASP calculated the vibrations at Γ from displacements in rev-vdW-DF2, for the relaxed crystal."], "structure": {"cell": {"a": 3.89, "c": 12.593}, "sites": [["Sr", "4e", 0, 0, 0.3547], ["Ti", "2a", 0, 0, 0], ["O", "4c", 0, 0.5, 0], ["O", "4e", 0, 0, 0.1585]], "relaxed_in": "rev-vdW-DF2", "starting_structure": "a measured one from the Crystallography Open Database"}, "values": {"lowest_optical_vibration_at_Γ_in_cm⁻¹": 116, "highest_vibration_at_Γ_without_the_longitudinal_shift_in_cm⁻¹": 550}, "notes_on_the_results": {"notes": ["Optical vibrations at Γ in cm⁻¹, each with the element that has the largest share of its kinetic energy: 116 (×2, 99% Sr), 133 (×2, 79% O), 183 (×2, 81% Ti), 202 (100% Sr), 213 (39% O), 232 (×2, 98% O), 271 (×2, 99% O), 303 (100% O), 340 (54% Ti), 478 (93% O), 542 (×2, 100% O), 550 (100% O). In a polar crystal these are the transverse frequencies.", "Each element's frequency in cm⁻¹, if one of its atoms moved in every primitive cell, all in step, with the other atoms held, as a root mean square over sites and directions: Sr 135, Ti 219 and O 359. That leaves out the forces between an atom and its own copies, the nearest 3.9 Å away, so an atom that moved alone could be far faster. The root mean square of all the frequencies at Γ, with the three acoustic ones as zero, is 292 cm⁻¹."]}, "run_times": {"this_calculation": ["VASP, rev-vdW-DF2 forces in one displaced cell for Γ phonons, 10 runs (7 atoms, 147 k-points): 58 s to 1.8 min each on 16 vCPUs, summing to 13 min."]}}